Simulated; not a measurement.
{"formula": "La3FeO6", "space_group": "Cmc2_1", "property": "electronic permittivity and Born charges", "method": {"name": "HSE06 perturbation theory, with the ions held, on the structure from r²SCAN+U (U = 2.5 eV on Fe), in its magnetic order", "program": "dft", "known_error": "In our tests of HSE06 on 15 magnetic insulators, beside four in which it gave no value or didn't finish, the electronic permittivity was typically 6% from the measured one, and no crystal's mean error was much over 10%, except in two compounds of Eu, whose values were 20 and 51% too high."}, "notes": ["The indices and the reflectance, at normal incidence, hold well below the gap and above the vibrations, and the polarisability is by Clausius and Mossotti's relation. A single permittivity is a mean over directions, and the single index and the reflectance follow from the mean electronic permittivity. The principal indices are listed lowest first, and the birefringence is their spread.", "Tensors have x along a and y in the plane of a and b, and a Born tensor is that of the atom at its site's listed position, with a row for each direction of the field. An element's sites are numbered in the structure's order.", "The structure's stability wasn't tested in HSE06.", "The remaining notes are on the crystal's structure and ground state.", "In our tests on oxides, the gap in r²SCAN with a U missed measured ones by 0.5 eV on average, and was about as often too wide as too narrow.", "r²SCAN+U can choose the wrong magnetic order, or give one to a crystal that really has none."], "structure": {"cell": {"a": 9.403, "b": 11.831, "c": 5.713}, "sites": [["La", "4a", 0, 0.1053, 0], ["La", "8b", 0.1937, 0.393, 0.0375], ["Fe", "4a", 0, 0.3083, 0.573], ["O", "4a", 0, 0.2855, 0.2449], ["O", "4a", 0, 0.455, 0.7059], ["O", "8b", 0.1521, 0.2397, 0.7397], ["O", "8b", 0.1594, 0.0116, 0.2713]], "relaxed_in": "r²SCAN+U (U = 2.5 eV on Fe)", "starting_structure": "a calculated one from the Materials Project"}, "values": {"electronic_permittivity": 3.95, "refractive_index": 1.99, "principal_refractive_indices": [1.974, 1.982, 2.01], "birefringence": 0.036, "reflectance_below_the_gap": 0.109, "electronic_polarisability_Å3_per_formula_unit": 18.8, "electronic_permittivity_tensor": [[3.9, 0, 0], [0, 3.93, 0], [0, 0, 4.04]], "born_charges_e": [{"site": "La1", "mean": 3.98, "tensor": [[3.71, 0, 0], [0, 4.08, -0.23], [0, -0.1, 4.13]]}, {"site": "La2", "mean": 4.11, "tensor": [[4.25, 0.42, 0.33], [0.29, 4.02, -0.05], [0.1, -0.08, 4.06]]}, {"site": "Fe", "mean": 2.66, "tensor": [[2.31, 0, 0], [0, 2.52, -0.02], [0, 0.08, 3.14]]}, {"site": "O1", "mean": -2.51, "tensor": [[-2.06, 0, 0], [0, -2.17, -0.09], [0, -0.11, -3.3]]}, {"site": "O2", "mean": -2.3, "tensor": [[-2.12, 0, 0], [0, -2.79, -0.05], [0, -0.02, -1.99]]}, {"site": "O3", "mean": -2.37, "tensor": [[-2.44, 0.46, -0.12], [0.52, -2.48, -0.16], [-0.03, -0.17, -2.21]]}, {"site": "O4", "mean": -2.65, "tensor": [[-2.74, -0.1, -0.16], [-0.07, -2.36, -0.16], [-0.14, -0.18, -2.85]]}]}, "ground_state": {"method": "r²SCAN+U", "program": "dft", "energy_above_hull_meV_per_atom": 10, "magnetic_order": "ferromagnetic"}, "run_times": {"this_property": ["HSE06 single point (20 atoms, 8 k-points, spin-polarised): 46 s on 16 vCPUs (AMD EPYC).", "HSE06 DFPT permittivity and Born charges with their ground state (20 atoms, 8 k-points, spin-polarised): 13 min on 16 vCPUs (AMD EPYC).", "Together these used 3.7 vCPU-hours."]}}